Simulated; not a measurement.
{"formula": "MgPdO3", "space_group": "R3c", "property": "surface energy and band edges", "of": {"face": "(1 0 -1 1)", "terminations": ["O, with Pd at 0.45 Å, O at 0.89 Å and Mg at 1.31 Å beneath it as cut", "O, with Mg at 0.38 Å, O at 0.79 Å and Pd at 1.24 Å beneath it as cut"]}, "method": {"name": "r²SCAN on a slab, with HSE06 for the band edges that are marked so", "program": "dft", "known_error": "In our tests on ten faces, ionisation energies were on average 0.4 eV off in HSE06 and 0.8 in r²SCAN, and up to 1.1 and 1.7 too low (MgO), and seven faces' affinities 0.3 and 0.4 eV off on average, and up to 0.9 and 1.2; the surface energy is untested."}, "notes": ["The band edges given are the crystal's own.", "The surface stress is rough: in our test on one face of a metal, it went from 0.8 to 1.9 N/m with the mesh and the thickness.", "The cut breaks 12.2 Mg–O (2.01 to 2.11 Å) and 12.2 Pd–O (2.01 to 2.03 Å) bonds per nm², for the two new faces together.", "The slab's two sides differ, so its energy and stress are their means, and any pair of numbers is in the order of the terminations.", "The slab is bare and stoichiometric. A learned potential (PET-OMat) chose its cut and starting positions, from which r²SCAN relaxed it, with its middle held. A reconstruction may have been missed."], "caution": "Some of these results are doubtful; see the notes after them.", "values": {"mean_surface_energy_J_per_m2": 2.27, "ionisation_energy_eV": [6.81, 6.26], "electron_affinity_eV": [5.79, 5.24], "ionisation_energy_hse06_eV": [7.26, 7.67], "electron_affinity_hse06_eV": [5.12, 5.53], "work_function_eV": [6.19, 5.64], "mean_tensile_surface_stress_averaged_over_directions_N_per_m": 0.2, "outer_atoms_move_out_from_slab_middle_A": [{"O": 0.13}, {"O": -0.14}]}, "structure": {"cell": {"a": 5.121, "c": 13.665}, "sites": [["Mg", "6a", 0, 0, 0], ["Pd", "6a", 0, 0, 0.2026], ["O", "18b", 0.0372, 0.3626, 0.2724]], "relaxed_in": "r²SCAN", "starting_structure": "a calculated one from the Open Quantum Materials Database", "slab": {"atoms": 50, "thickness_A": 21.1, "surface_cell": {"a": 5.12, "b": 5.43, "gamma": 118.1}}}, "ground_state": {"method": "r²SCAN", "program": "dft", "energy_above_hull_meV_per_atom": 33, "magnetic_order": "none"}, "notes_on_the_results": {"notes": ["The slab has next to no gap, because its faces have states of their own or charge passes between them. Moments or a larger reconstruction could open a gap and lower the energy.", "HSE06 was run on a mesh that is coarse for a slab with no gap, so its band edges are less sure.", "HSE06 changes the step in potential across the face by 0.5 eV, far more than usual, so its band edges are less sure.", "Another cut of this face, which the learned potential puts about as low or lower, wasn't calculated to the end or failed a check.", "The remaining notes are on the crystal's structure and ground state.", "In our tests on compounds of Rh, Ir, Pd, Pt or Au with oxygen or a halogen, so narrow a gap in r²SCAN was typically 45 to 65% narrower than HSE06's, which may itself be too wide."]}, "run_times": {"this_property": ["The learned potential PET-OMat, first guess at the structure, which DFT may not use (10 atoms): 11 s on 4 vCPUs (Intel Xeon).", "The learned potential PET-OMat, screening and relaxations of candidate slabs, 5 runs (at most 128 atoms): from 64 s (1 face) to 8.1 min (13 faces) on 16 vCPUs (AMD EPYC), summing to 15 min.", "r²SCAN single point, 28 runs: from 12 s (30 atoms, 16 k-points, cell with vacuum) to 5.9 min (100 atoms, 60 k-points, cell with vacuum) on 16 vCPUs (AMD EPYC), summing to 35 min.", "r²SCAN single point, 7 runs: from 7 s (10 atoms, 108 k-points) to 47 s (40 atoms, 12 k-points, cell with vacuum) on 4 vCPUs (AMD EPYC), summing to 2.4 min.", "r²SCAN relaxation in a fixed cell, 11 runs (cell with vacuum): from 21 s (30 atoms, 12 k-points, 6 steps) to 2.3 min (60 atoms, 40 k-points, 6 steps) on 16 vCPUs (AMD EPYC), summing to 12 min.", "HSE06 single point with band energies (10 atoms, 196 k-points, bands at 1 k-point): 26 s on 16 vCPUs (AMD EPYC).", "r²SCAN single point with band energies, 2 runs (10 atoms, bands at 1 k-point): 6 s (4×4×4 k-mesh) and 7 s (196 k-points) on 4 vCPUs (AMD EPYC).", "r²SCAN single point with band energies, 2 runs (cell with vacuum): 72 s (60 atoms, 24 k-points, bands at 29 k-points) and 3.0 min (50 atoms, 110 k-points, bands at 38 k-points) on 16 vCPUs (AMD EPYC).", "HSE06 single point, 4 runs (cell with vacuum): from 69 s (30 atoms, 16 k-points) to 2.6 min (40 atoms, 12 k-points) on 16 vCPUs (AMD EPYC), summing to 7.0 min.", "Together these used 20 vCPU-hours.", "These runs were for 7 cuts of its faces together."]}}